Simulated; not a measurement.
{"formula": "MgBe2P2", "space_group": "P-3m1", "property": "Bader charges", "method": {"name": "r²SCAN, with Bader's analysis of the density", "program": "our DFT code", "known_error": "In our tests on over 100 crystals, our DFT code's and VASP's mean charges of an element differed by 0.01 e in the median, and by about 0.3 e at most, in perchlorates, where our DFT code's match a calculation with all the electrons."}, "notes": ["A Bader charge is not an oxidation state: in a salt it's usually smaller, and in an alloy it also counts how the atoms share the space.", "Our own script averages the atoms' charges, and gives any maximum of the density on a bond between two like atoms of a non-metal or metalloid to those atoms."], "values": {"mean_charges_e": {"Mg": 1.68, "Be": 1.62, "P": -2.47}, "mean_basin_volumes_Å3": {"Mg": 5.8, "Be": 2.2, "P": 30.6}}, "structure": {"cell": {"a": 3.645, "c": 6.203}, "sites": [["Mg", "1a", 0, 0, 0], ["Be", "2d", "1/3", "2/3", 0.3738], ["P", "2d", "1/3", "2/3", 0.7329]], "relaxed_in": "r²SCAN", "starting_structure": "a calculated one from the Materials Project"}, "ground_state": {"method": "r²SCAN", "program": "our DFT code", "energy_above_hull_meV_per_atom": 0, "magnetic_order": "none"}, "notes_on_the_results": {"notes": ["The remaining notes are on the crystal's structure and ground state.", "At its size, the gap in r²SCAN is typically 20 to 40% too narrow, by our tests, and can be under half the real one."]}, "run_times": {"this_property": ["Our DFT code, r²SCAN single point with Bader charges (5 atoms, 600 k-points): 4 s on 4 vCPUs (AMD EPYC)."]}}